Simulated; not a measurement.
{"formula": "Tl4HgI6", "space_group": "P4/mnc", "property": "lattice thermal conductivity", "of": {"temperature_K": 600}, "method": {"name": "the phonons' Boltzmann equation with three-phonon, four-phonon and isotope scattering, and wave-like tunnelling between branches, on forces from r²SCAN+rVV10", "program": "The DFT code, phono3py 4.13 and FourPhonon 1.3, with our own scripts for the force constants", "known_error": "In our tests near 300 K, some in PBEsol, crystals that were too anharmonic for this method or had imaginary modes came out at 0.3 to 4 times the measured value."}, "notes": ["Wavevectors q are in the reciprocal axes of the conventional cell.", "The vibrations are calculated without spin–orbit coupling, which can shift them with such heavy atoms.", "The remaining notes are on the crystal's structure and ground state.", "Without spin–orbit coupling, the gap in r²SCAN+rVV10 of a halide of Tl or Pb is typically about 10% too narrow."], "caution": "Some of these results are doubtful; see the notes after them.", "values": {"conductivity_W_per_m_K": null}, "structure": {"cell": {"a": 9.321, "c": 9.296}, "sites": [["Tl", "8g", 0.1458, 0.6458, 0.25], ["Hg", "2a", 0, 0, 0], ["I", "4e", 0, 0, 0.2917], ["I", "8h", 0.1444, 0.327, 0]], "relaxed_in": "r²SCAN+rVV10", "starting_structure": "a measured one from the Crystallography Open Database"}, "ground_state": {"method": "r²SCAN+rVV10", "program": "dft", "energy_above_hull_meV_per_atom": 0, "magnetic_order": "none"}, "notes_on_the_results": {"notes": ["The conductivity isn't settled, since in displacements as large as thermal motion's at 600 K the cubic forces are 36.7% of the harmonic ones, and we trust force constants of the lattice at rest only up to 30%. The fitted force constants give no imaginary phonon.", "Its phonons' widths are on average 83.0% of their frequencies, counting none as over 100%, where we trust this perturbation theory only up to 8%. Without four-phonon scattering, whose calculated rates are unsure once they are so high, the mean width would be 37.7%. The solution itself came to 0.06 W/(m K), as a mean over directions. That and the figures below may be far off, and count as no values. In our tests, crystals that were too anharmonic mostly came out at 0.4 to 0.9 times their measured conductivities, but CuI at 4 times. The force constants were fitted to the forces in 62 randomly displaced supercells, with Born charges found by perturbation theory with r²SCAN.", "By direction, the solution came to 0.05 W/(m K) in the plane of a and b, and 0.08 along c.", "The heat capacity is 1.13 MJ/(m³ K). In displacements as large as classical thermal motion's, the cubic forces are 37% of the harmonic ones. The strongest bonds set that figure, which says little of a loosely held atom. Over all the modes, most of which carry little heat, the phonons' widths are on average 83.0% of their frequencies, and would be 37.7% without four-phonon scattering. Four-phonon collisions make 61% of the scattering of those that carry the heat.", "Half of the heat is carried by phonons below 37 cm⁻¹, and nine tenths below 70, in a spectrum that reaches 178 and whose widest gap runs from 123 to 174. Half is carried by free paths of over 0.10 nm, in modes that hold 5.6% of the heat capacity. Half is carried by phonons that are faster than 0.47 km/s, and half by those that live longer than 0.23 ps. These medians follow whichever modes still carry the heat, so more scattering can raise them.", "By frequency, in steps of 10 cm⁻¹ from zero, the shares of the heat are 4, 10, 21, 28, 16, 6, 5 and 6%, with 4% above 80. By branch, counted from the lowest at each wavevector, the first 6 carry 0, 4, 1, 5, 4 and 1%, and the other 60 together 86%.", "These are the 8 modes with the largest shares of the heat on this mesh of 343 wavevectors, each with its number of equivalent wavevectors, its frequency, speed and lifetime, and their joint share: branch 4 at q = (1/7, 0, 0), ×4, 10 cm⁻¹, 1.9 km/s, 0.50 ps, 4.3%; branch 2 at q = (1/7, 0, 0), ×4, 7 cm⁻¹, 1.3 km/s, 0.81 ps, 3.0%; branch 21 at q = (2/7, 1/7, 3/7), ×16, 38 cm⁻¹, 0.96 km/s, 0.43 ps, 2.2%; branch 21 at q = (3/7, 2/7, 0), ×8, 36 cm⁻¹, 1.3 km/s, 0.43 ps, 2.1%; branch 7 at q = (1/7, 1/7, 1/7), ×8, 19 cm⁻¹, 1.8 km/s, 0.11 ps, 1.3%; branch 24 at q = (3/7, 1/7, 0), ×8, 39 cm⁻¹, 1.1 km/s, 0.31 ps, 1.1%; branch 9 at q = (2/7, 1/7, 1/7), ×16, 25 cm⁻¹, 1.4 km/s, 0.11 ps, 1.1%; branch 26 at q = (3/7, 1/7, 1/7), ×16, 41 cm⁻¹, 0.69 km/s, 0.40 ps, 1.1%. The modes nearest Γ also stand for the longer waves that the mesh misses, so their shares, and those of the lowest frequencies, depend on the mesh. The four-phonon rates are sampled at random, so the lifetime and share of a mode that is scattered mostly that way can be far off.", "It would be 53% higher without four-phonon scattering, the same with one isotope of each element, and the same by relaxation times. Tunnelling between modes gives 93% of it, or 0.06 W/(m K), which is left out of the shares of the heat above. In grains of 100 nm, whose walls scatter every phonon, it is 0.06 W/(m K), or 100% as much. That includes 0.06 W/(m K) of tunnelling, which was calculated again with the walls' scattering added to the modes' widths. Of the heat in those grains, tunnelling aside, half is carried below 37 cm⁻¹ and nine tenths below 70, and the lowest three branches carry 5%. With tunnelling, the conductivity within such a grain is 0.05 W/(m K) along a, 0.05 along b and 0.08 along c. Tunnelling isn't calculated again for the mean values without four-phonon scattering and with one isotope of each element, but is held at 0.06 W/(m K).", "By the fitted force constants, the lowest optical mode at Γ is 8 cm⁻¹, moving the atoms mostly perpendicular to c, with 78% of its kinetic energy on Hg and 18% on Tl; and the lowest mode of the waves that double the cell, at M, is 9 cm⁻¹, with 71% of its kinetic energy on Hg and 25% on Tl. Under 40 cm⁻¹ the fit can be off by tens of cm⁻¹, and can hide a weak instability. A mode can be low because its atoms are heavy, so these shares needn't show which atom is held most loosely.", "At 600 K its phonons are strongly damped. Heat then also shifts their frequencies, which is left out, and can change the value by a third or more.", "In its harmonic spectrum, by frozen waves, a mode at Γ or on the zone's boundary is too soft, beside the calculation's noise, to be sure of its frequency or that it's real.", "The remaining notes are on the crystal's structure and ground state.", "The crystal's relaxation began in space group P4nc with 22 atoms in the primitive cell, and ended within 0.03 Å of the higher symmetry of space group P4/mnc."]}, "run_times": {"this_property": ["Drawing of randomly displaced supercells: 2 s on 4 vCPUs (AMD EPYC).", "r²SCAN+rVV10 single point, 66 runs: from 11 s (88 atoms, 2 k-points) to 1.8 min (110 atoms, 2×2×2 k-mesh) on 16 vCPUs, summing to 47 min.", "r²SCAN DFPT permittivity and Born charges with their ground state (22 atoms, 36 k-points, further k-points of its own for the field's response): 94 s on 16 vCPUs (AMD EPYC).", "phono3py and FourPhonon, phonon Boltzmann transport with three-phonon scattering and randomly sampled four-phonon processes, after a fit of force constants to given forces (22 atoms, 343 three-phonon q-points): 3.5 min on 16 vCPUs (AMD EPYC).", "Together these used 14 vCPU-hours."]}}